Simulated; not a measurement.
{"formula": "Ca2AuSb", "space_group": "Fm-3m", "property": "orbital make-up of the electronic states", "method": {"name": "r²SCAN+rVV10, with Löwdin's projections of the states", "program": "our DFT code", "known_error": "In our tests on 61 crystals, our DFT code and VASP agreed within 0.05 eV on a centre and 1 point on a share nine times in ten, but another choice of orbitals often changes a share by 10 to 60% of itself, and typically moves a centre by 0.1 eV, or by 0.3 for an early metal's d and 0.7 for a metal's p."}, "notes": ["Our DFT code projects the states on free atoms' orbitals, made orthogonal by Löwdin's method, and our own script averages over energy, so counts and shares are approximate.", "A shell's centre is the mean energy of the middle 80% of its filled states, over all its element's atoms, and its marks are the means around their 10% and 90% points. Its count includes its share of the bonds, so a formally empty shell has one too.", "Energies are from the valence-band top, and states are counted down to −12 eV, or −17 for Sb 5s and Sb 5p. A shell may have gaps between its marks, so its centre is a mean and needn't be a level. Weight in a distant band can pull a mark far out, and the centre too.", "The shares of the highest filled and the lowest empty state are means over any states that are degenerate with them. Those within 0.3 eV can differ, since a flatter band nearby can outweigh that state.", "The rest of the states lies in shells that aren't named, such as most elements' outer s, or in no orbital, as between the atoms. Most metals' empty p shells aren't projected on, so their neighbours' counts and shares take in part of that weight.", "The empty d shell of Ca is projected on for the shares, and not for the counts.", "The d shell of Ca is wide enough to take in part of the neighbours' states, so its weight in the filled states can be too high.", "These states are calculated without spin–orbit coupling, which would split Au 5d and Sb 5p, and could mix or swap the make-up of the band edges.", "The remaining notes are on the crystal's structure and ground state.", "The ground state's two gaps alone don't show whether spin–orbit coupling has inverted the bands.", "Without spin–orbit coupling, a narrow gap in r²SCAN+rVV10 of a compound of Sb, Te, Hg or Tl can be too wide as well as too narrow.", "With spin–orbit coupling a gap in r²SCAN+rVV10 is usually too narrow, unless the bands are inverted, so it needn't be nearer the real one than the gap without."], "values": {"filled_shells": {"Au 5d": {"electrons_per_atom": 9.9, "centre_eV": -4.51, "lower_mark_eV": -4.7, "upper_mark_eV": -4.0}, "Sb 5s": {"electrons_per_atom": 1.8, "centre_eV": -9.55, "lower_mark_eV": -9.8, "upper_mark_eV": -7.2}, "Sb 5p": {"electrons_per_atom": 4.7, "centre_eV": -2.54, "lower_mark_eV": -4.9, "upper_mark_eV": -1.2}}, "shares_within_0.3_eV_of_the_valence_band_top_percent": {"Sb 5p": 43, "Ca 3d": 20, "Au 5d": 3, "Sb 5s": 1, "the rest": 32}, "shares_within_0.3_eV_of_the_conduction_band_bottom_percent": {"Ca 3d": 63, "Sb 5p": 4, "Sb 5s": 3, "Au 5d": 1, "the rest": 30}, "shares_of_the_highest_filled_state_percent": {"Sb 5p": 46, "Ca 3d": 19, "Au 5d": 4, "the rest": 31}, "shares_of_the_lowest_empty_state_percent": {"Ca 3d": 73, "the rest": 27}}, "structure": {"cell": {"a": 7.446}, "sites": [["Ca", "8c", 0.25, 0.25, 0.25], ["Au", "4a", 0, 0, 0], ["Sb", "4b", 0.5, 0.5, 0.5]], "relaxed_in": "r²SCAN+rVV10", "starting_structure": "a calculated one from the Open Quantum Materials Database"}, "ground_state": {"method": "r²SCAN+rVV10", "program": "our DFT code", "energy_above_hull_meV_per_atom": 43, "magnetic_order": "none"}, "notes_on_the_results": {"notes": ["The remaining notes are on the crystal's structure and ground state.", "Another structure of this formula, one from our own calculations in space group P2_1/m, lies 42 meV per atom below the crystal."]}, "run_times": {"this_property": ["Our DFT code, r²SCAN+rVV10 single point with density of states, 2 runs (4 atoms, 7×7×7 k-mesh, 13×13×13 k-mesh for the density of states): 9 to 10 s each on 4 vCPUs (AMD EPYC).", "Of these, the runs added for the analysis of the shells (methods run: r²SCAN+rVV10) used 36 vCPU-seconds.", "Of these, the runs added for the analysis of the band edges (methods run: r²SCAN+rVV10) used 40 vCPU-seconds.", "A calculation may also rest on runs that weren't added for it."]}}